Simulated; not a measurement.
{"formula": "RaCoOsO6", "space_group": "P312", "property": "effective masses", "method": {"name": "r²SCAN+U without spin–orbit coupling or phonons, as the bare bands' conductivity masses, averaged over each edge's carriers at 300 K", "program": "The DFT code and BoltzTraP2 26.3.1"}, "notes": ["A carrier's mass is the harmonic mean over directions.", "The distance to the next band is the least at one k-point, among the states within 0.1 eV of the edge.", "The masses are averaged over magnetic domains.", "Spin–orbit coupling on its heavy atoms can change the masses markedly.", "The moments are held in their order, which a real crystal may have lost at 300 K. Another order, even of nearly the same energy, can halve or double a heavy mass.", "These masses can depend strongly on the U, and with the same U two codes differed by a quarter in one of our tests. Real carriers in such a crystal may hop as small polarons, which are left out.", "The remaining notes are on the crystal's structure and ground state.", "Nearly all the compounds of Ra from which the hull is built are copies of like elements' compounds, so a missing competing phase is likelier than usual.", "With spin–orbit coupling a gap in r²SCAN+U is usually too narrow, so it needn't be nearer the real one than the gap without.", "The magnetic orders were compared without spin–orbit coupling, which is strong on Os, and can change which is lowest.", "r²SCAN+U can choose the wrong magnetic order, or give one to a crystal that really has none."], "caution": "Some of these results are doubtful; see the notes after them.", "values": {"electron_mass_mₑ": 5.1, "electron_masses_by_direction_mₑ": {"in the ab plane": 4.5, "along c": 6.9}, "electron_density_of_states_mass_mₑ": 6.3, "effective_density_of_conduction_states_at_300_K_per_cm3": 4e+20, "distance_to_the_next_conduction_band_of_its_spin_eV": 0.0, "hole_mass_mₑ": 9.0, "hole_masses_by_direction_mₑ": {"in the ab plane": 8.6, "along c": 10}, "hole_density_of_states_mass_mₑ": 8.6, "effective_density_of_valence_states_at_300_K_per_cm3": 6.4e+20, "distance_to_the_next_valence_band_of_its_spin_eV": 0.6}, "structure": {"cell": {"a": 5.101, "c": 5.827}, "sites": [["Ra", "1a", 0, 0, 0], ["Co", "1d", "1/3", "2/3", 0.5], ["Os", "1f", "2/3", "1/3", 0.5], ["O", "6l", -0.0009, 0.397, 0.6818]], "relaxed_in": "r²SCAN+U (U = 2.3 eV on Co)", "starting_structure": "a guess, made by putting other elements into another crystal's structure, with its cell estimated from like compounds, by learned potentials and a fit to DFT's volumes"}, "ground_state": {"method": "r²SCAN+U", "program": "dft", "energy_above_hull_meV_per_atom": 12, "magnetic_order": "antiferromagnetic"}, "notes_on_the_results": {"notes": ["The gap of these bands, 0.77 eV, is well under HSE06's, 1.83, but HSE06 can overstate the gaps of such compounds, so either may be the nearer.", "The magnetic cell is twice as large as the crystal's primitive cell. That folds the bands, so the next band can be the same one, brought from another wavevector.", "The remaining notes are on the crystal's structure and ground state.", "The crystal has moments on Os, which has no U, and in our tests on such compounds the gap in r²SCAN+U was typically a third of HSE06's."], "on_the_method": {"known_error": "We have no test on magnets or on bands as narrow as its electrons' and holes', whose masses depend strongly on the functional and the U, and whose real carriers often hop as small polarons."}}, "run_times": {"this_property": ["r²SCAN+U single point with band energies, 6 runs (18 atoms, 256 k-points, spin-polarised): from 50 s (bands at 2 k-points) to 6.3 min (bands at 320 k-points) on 16 vCPUs, summing to 21 min.", "BoltzTraP2, band interpolation and Boltzmann transport (18 atoms, 12 bands, 331 irreducible k-points): 6 s on 4 vCPUs (AMD EPYC).", "Together these used 5.6 vCPU-hours."]}}